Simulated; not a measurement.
{"material": "amorphous As₃₈Ge₂₇Se₃₅", "family": "infrared chalcogenide glasses", "design": {"base": "Se", "second": "Ge", "second_percent": 27, "third": "As", "third_percent": 38, "fourth": null, "fourth_percent": 0}, "nominal_atomic_percent": {"As": 38.0, "Ge": 27.0, "Se": 35.0}, "method": "One cell of this glass, which learned potentials quenched from the melt and DFT then relaxed. One cell's values scatter about the glass's. The melts were cooled under a load, which was chosen to bring six trial glasses near their measured densities. So fast a quench leaves more disorder than a real glass has, and the composition may really crystallise or unmix. VASP then calculated the cells in r²SCAN+rVV10 at one k-point, without spin. A cell counts as relaxed if no force is over 0.15 eV/Å. A learned potential proposes how the ions follow a strain or a field, and directions in which it slides are pinned. That can leave one cell's modulus a fifth too high. The moduli are Voigt's averages, an upper bound. Neighbours are counted within 0.4 Å of the sum of their covalent radii but not across four-membered rings, and their means are over the atoms. The mean bond length averages each kind of bond's median. The formation energy is from the elements' crystals and molecules, whose runs had their own cutoff and k-meshes, with no correction. The electrons' responses are plain r²SCAN's. The spectrum is of independent electrons on a finer mesh, with the empty bands raised by HSE06's shift. Tauc's line is fitted where α is 100,000 to 400,000 per cm. The index is at 1550 nm, from that spectrum alone. The index leaves out the defects' absorption, below the Tauc gap or under 0.25 eV in r²SCAN. A nearly gapless cell's index can be a fifth from the others'.", "check_against_measurements": {"summary": "Against measurements on chalcogenide films and glasses, this method's mean error, and its root-mean-square error in a change, were: density 3% low and 4% (32 cases, and 1 with no value); Young's modulus 14% low and 20% (32 cases); index 7% high and 11% (18 cases); dielectric constant κ 4% high and 24% (8 cases, and 2 with no value); Tauc gap 22% low and 29% (27 cases). Over amorphous materials of all sorts, they were 1% high and 2% for 50 bond lengths, and 1% high and 13% for 53 coordination numbers. Between like materials the Tauc gap did no better than predicting no change. There were too few cases to judge dielectric constant κ. No formation energy or thermal conductivity was compared.", "properties": {"density": {"bar": "met", "least_change_taken_as_resolved": "10%"}, "Young's modulus": {"bar": "missed, with an error in a change of 20%, against a bar of 13% and 44% for predicting no change", "least_change_taken_as_resolved": "22%"}, "refractive index": {"bar": "missed, with an error in a change of 11%, against a bar of 3.5% and 22% for predicting no change", "least_change_taken_as_resolved": "13%"}, "mean bond length": {"bar": "missed, with an error in a change of 2.7% among films, against a bar of 2% and 22% for predicting no change", "least_change_taken_as_resolved": "4%"}, "mean coordination number": {"bar": "missed, with an error in a change of 13% (15% among films), against a bar of 10% and 69% for predicting no change", "least_change_taken_as_resolved": "17%"}}, "failed": {"Tauc gap, between like materials": "an error in a change of 29%, against a bar of 9% and 24% for predicting no change"}}, "atoms_in_the_cell": {"As": 38, "Ge": 27, "Se": 35}, "density_g_per_cm3": 4.686, "youngs_modulus_gpa": 26.858, "mean_coordination": 2.94, "mean_bond_length_angstrom": 2.448, "formation_energy_ev_per_atom": -0.044, "bulk_modulus_gpa": 19.154, "shear_modulus_gpa": 10.605, "failures": [], "structure_from_the_learned_potential": {"cubic_cell_side_angstrom": 13.9, "positions_angstrom": {"As": [[12.475, 0.615, 13.321], [12.42, 1.395, 3.043], [2.308, 13.528, 3.124], [1.733, 8.41, 9.949], [1.153, 11.789, 11.512], [11.53, 3.586, 6.148], [6.322, 5.507, 0.943], [12.211, 9.665, 11.455], [2.599, 13.759, 0.682], [3.035, 6.809, 8.631], [11.107, 3.859, 0.547], [10.615, 2.918, 3.911], [11.38, 12.003, 11.769], [11.922, 5.556, 12.815], [8.344, 13.88, 11.452], [10.262, 9.113, 7.634], [4.504, 12.38, 2.939], [4.542, 4.269, 10.357], [1.535, 4.509, 6.316], [6.204, 9.788, 7.935], [13.208, 2.642, 0.977], [10.956, 8.429, 0.644], [13.195, 13.039, 10.447], [7.314, 1.006, 9.471], [4.495, 6.696, 2.249], [9.747, 6.701, 13.19], [1.519, 1.459, 11.23], [9.235, 11.919, 5.607], [11.684, 5.414, 2.424], [2.938, 13.386, 10.818], [8.129, 12.781, 1.792], [9.812, 12.649, 9.913], [10.396, 11.713, 1.607], [3.548, 11.469, 0.85], [12.888, 6.893, 0.811], [11.865, 5.935, 5.455], [0.397, 6.562, 5.563], [7.695, 13.239, 4.177]], "Ge": [[10.991, 11.296, 3.958], [9.679, 7.754, 2.747], [5.238, 7.774, 9.096], [11.116, 0.121, 1.392], [8.246, 10.843, 10.387], [4.1, 6.434, 12.574], [9.158, 2.714, 9.128], [4.367, 10.894, 6.672], [6.227, 9.22, 13.702], [9.415, 4.542, 7.385], [10.168, 1.784, 12.07], [10.046, 8.556, 11.697], [0.477, 12.861, 13.684], [12.164, 9.873, 9.031], [5.776, 8.561, 3.391], [9.135, 1.196, 4.868], [4.154, 10.341, 4.238], [3.392, 2.816, 12.046], [5.463, 6.375, 6.136], [5.04, 3.368, 0.826], [0.798, 11.571, 3.183], [6.491, 2.806, 10.912], [1.713, 2.388, 8.943], [11.578, 6.985, 7.66], [2.763, 13.099, 8.294], [0.058, 4.369, 2.871], [6.461, 3.468, 4.003]], "Se": [[8.545, 3.937, 11.304], [10.881, 5.551, 9.3], [1.127, 0.694, 7.407], [4.589, 4.619, 4.825], [2.737, 3.73, 0.28], [4.019, 2.832, 8.489], [8.946, 1.09, 1.122], [5.877, 7.748, 11.376], [8.597, 10.253, 12.681], [7.107, 7.74, 5.186], [1.223, 6.381, 3.338], [8.794, 8.553, 9.498], [7.434, 2.549, 5.926], [5.499, 1.689, 12.92], [2.187, 10.876, 7.65], [0.626, 2.928, 4.721], [1.796, 6.625, 11.533], [12.965, 11.965, 8.316], [13.72, 8.227, 8.225], [5.348, 1.862, 2.645], [3.467, 7.683, 6.365], [13.697, 10.958, 1.098], [0.286, 4.19, 8.365], [11.241, 1.833, 9.85], [7.877, 4.785, 2.614], [3.718, 8.155, 0.511], [10.176, 13.9, 6.643], [1.912, 9.6, 3.955], [7.577, 9.611, 2.244], [11.25, 8.96, 4.279], [4.744, 13.266, 6.956], [5.993, 11.214, 9.847], [13.029, 12.24, 4.766], [6.455, 5.869, 8.212], [5.388, 11.498, 13.249]]}}, "structure_relaxed_by_dft": {"cubic_cell_side_angstrom": 13.896, "positions_angstrom": {"As": [[12.357, 0.572, 13.322], [12.535, 1.391, 2.961], [2.316, 13.648, 3.167], [1.742, 8.377, 10.042], [1.165, 11.796, 11.558], [11.601, 3.383, 6.201], [6.292, 5.606, 0.91], [12.168, 9.623, 11.431], [2.577, 13.816, 0.698], [3.008, 6.773, 8.667], [11.015, 3.887, 0.621], [10.717, 2.859, 3.908], [11.36, 11.939, 11.798], [11.859, 5.397, 12.721], [8.319, 13.886, 11.419], [10.292, 9.024, 7.586], [4.429, 12.365, 2.947], [4.54, 4.241, 10.31], [1.574, 4.563, 6.324], [6.203, 9.741, 7.87], [13.107, 2.571, 0.757], [11.219, 8.361, 0.634], [13.185, 13.006, 10.476], [7.315, 1.001, 9.413], [4.326, 6.628, 2.21], [9.811, 6.697, 13.279], [1.482, 1.505, 11.224], [9.143, 11.812, 5.667], [12.097, 5.442, 2.334], [2.934, 13.44, 10.861], [8.04, 12.701, 1.814], [9.831, 12.608, 9.922], [10.303, 11.643, 1.692], [3.453, 11.482, 0.835], [13.146, 6.779, 0.496], [11.878, 5.742, 5.458], [0.327, 6.568, 5.626], [7.672, 13.167, 4.217]], "Ge": [[10.978, 11.244, 4.037], [10.332, 7.445, 2.909], [5.219, 7.744, 9.071], [11.078, 0.059, 1.458], [8.226, 10.837, 10.402], [4.116, 6.436, 12.512], [9.174, 2.732, 9.068], [4.338, 10.871, 6.671], [6.116, 9.258, 13.727], [9.423, 4.522, 7.236], [10.127, 1.82, 12.045], [9.995, 8.522, 11.706], [0.451, 12.944, 13.705], [12.168, 9.816, 9.004], [5.521, 8.549, 3.366], [9.175, 1.132, 4.79], [3.952, 10.336, 4.259], [3.373, 2.84, 12.025], [5.431, 6.394, 6.108], [5.066, 3.409, 0.799], [0.698, 11.767, 3.254], [6.479, 2.791, 10.868], [1.672, 2.377, 8.927], [11.575, 6.884, 7.64], [2.748, 13.088, 8.341], [0.632, 4.392, 2.623], [6.512, 3.556, 3.941]], "Se": [[8.527, 3.93, 11.292], [10.818, 5.513, 9.294], [1.094, 0.649, 7.424], [4.577, 4.634, 4.768], [2.728, 3.724, 0.293], [3.985, 2.783, 8.458], [8.901, 1.038, 1.197], [5.835, 7.846, 11.343], [8.595, 10.249, 12.713], [7.0, 7.79, 5.082], [1.139, 6.633, 3.415], [8.763, 8.565, 9.496], [7.502, 2.573, 5.834], [5.478, 1.701, 12.891], [2.229, 10.822, 7.808], [0.823, 3.023, 4.625], [1.777, 6.491, 11.514], [12.929, 11.939, 8.337], [13.785, 8.165, 8.332], [5.416, 1.904, 2.605], [3.394, 7.647, 6.38], [13.64, 11.078, 1.162], [0.248, 4.17, 8.336], [11.244, 1.846, 9.84], [7.896, 4.9, 2.547], [3.632, 8.159, 0.444], [10.059, 13.832, 6.685], [1.639, 9.78, 4.156], [7.19, 9.68, 2.166], [11.822, 9.026, 4.298], [4.666, 13.265, 6.929], [6.009, 11.241, 9.739], [12.874, 12.545, 4.751], [6.477, 5.867, 8.155], [5.249, 11.522, 13.178]]}}, "run_times": ["melt and quench on a learned NEP in LAMMPS, and an anneal on PET-MAD-S 1.6, 6 runs (100 atoms): 946 to 1,422 s each on 4 vCPUs (AMD EPYC).", "r²SCAN+rVV10 relaxation in VASP, 6 runs (100 atoms): 298 to 842 s each on 16 vCPUs (AMD EPYC, Intel Xeon).", "r²SCAN response to a field in VASP, 4 runs (100 atoms): 1,530 to 2,352 s each on 16 vCPUs (AMD EPYC).", "r²SCAN+rVV10 force constants in VASP, 4 runs (100 atoms): 448 to 685 s each on 16 vCPUs (AMD EPYC, Intel Xeon).", "r²SCAN+rVV10 elastic constants in VASP, 6 runs (100 atoms): 498 to 1,169 s each on 16 vCPUs (AMD EPYC).", "HSE06 levels in VASP, 4 runs (100 atoms): 92 to 198 s each on 16 vCPUs (AMD EPYC, Intel Xeon).", "r²SCAN optical spectrum in VASP, 4 runs (100 atoms): 435 to 594 s each on 16 vCPUs (AMD EPYC, Intel Xeon)."]}